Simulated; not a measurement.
{"material": "HfMo₂ on Si(111)", "family": "metallic compounds on silicon and germanium", "design": {"semiconductor": "Si", "face": "(111)", "contact": "HfMo2"}, "name": "HfMo₂ on Si(111)", "semiconductor": "Si", "semiconductor_face": "(111)", "contact": "HfMo2", "contact_structure": "relaxed from COD 1522747", "contact_space_group": "Fd-3m", "spin": "none, so any magnetic order is left out", "terminating_element": null, "segregated_element": null, "method": "Periodic cells of alternating semiconductor and contact, each with two interfaces and its own orientation of the contact, which takes the strain. The learned potential PET-MAD chose each cell's endings and arrangement. Our DFT code then relaxed all but the semiconductor's middle in r²SCAN (PAW, 480 eV). A barrier joins r²SCAN's Fermi level to the bulk's HSE06 band edges through the electrostatic potential in that middle, with spin–orbit coupling in the valence edge. It and the interface energy are means of the cell's two interfaces. The interface energy is against the bulk semiconductor and the strained contact, whose strain energy is the learned potential's, at the chemical potentials given, which are in the middle of any range that is left free, and against the pure element for any added atoms. That with no reservoir has each cell at the potentials that favour it least, of those that the two crystals allow. A relaxation has settled once its forces are under 0.12 eV/Å and the next step promises under 0.03 eV, or once they are under 0.35 eV/Å and two steps have gained under 0.03 eV.", "check_against_measurements": {"summary": "This method failed its comparison with measurements on such contacts. Against published barriers of 12 compound contacts on Si and Ge, half of them sputtered nitrides and most with one reading, it was 0.30 eV off (root mean square). The difference between two contacts was 0.36 eV off, which is worse than the 0.26 eV of predicting none, and had the right sign in only 7 of 18 pairs that differ by 0.2 eV or more. Three of the nitrides, including the worst miss, had an amorphous layer at the interface, which the calculation lacks, but it fails without them too. SiGe and interface energies are unchecked. So these values are this method's, and aren't known to be a real contact's.", "properties": {}}, "notes": ["every interface is clean and at 0 K; the search lets the outer 3 to 4 Å of each crystal mix, which for a reactive metal can take up most or all of the contact, as that may be only 11 Å thick", "the search is short and can miss the lowest arrangement, and the barriers have no image lowering or band bending", "the k-mesh is shifted to leave out the zone's centre, so states at a band's very edge aren't sampled; a negative barrier means that the Fermi level lies in the band, and its size is rough", "VASP supplied the band edges' small steps from the k-mesh to the true extrema, and the spin–orbit shift"], "caution": "Some of these results are doubtful; see the notes after them.", "electron_barrier_eV": 0.34, "hole_barrier_eV": 0.78, "hse06_band_gap_eV": 1.12, "interface_energy_J_per_m2": 0.14, "interface_energy_with_no_reservoir_J_per_m2": 0.31, "values_are": "means over the cells", "cells_without_a_result": 0, "barrier_standard_error_eV": 0.12, "barrier_standard_error_is": "from the difference between a cell's two interfaces", "chemical_potentials_against_the_elements_eV": {"Si": 0.0, "Hf": -0.25, "Mo": -0.13}, "cells": [{"contact_face": "(111)", "contact_strains_percent": [-4.7, -4.7], "area_angstrom2": 89.7, "formula": "Hf34Mo53Si107", "electron_barrier_eV": 0.28, "hole_barrier_eV": 0.84, "interface_energy_J_per_m2": 0.13, "rough_electron_barriers_at_the_semiconductors_upper_and_lower_faces_from_the_field_in_its_middle_eV": [0.05, 0.51], "depth_of_the_deepest_atom_whose_bonding_differs_from_the_bulks_angstrom": 4.0, "k_mesh": [4, 4, 1], "largest_force_eV_per_angstrom": 0.066, "relaxation_settled": true, "thickest_mixed_layer_angstrom": 2.9, "contact_atoms": 87, "contact_atoms_over_3.6_angstrom_from_the_semiconductors": 57, "structure_from_the_learned_potential": {"lattice_angstrom": [[-1.923, 9.993, 0.0], [-7.693, -6.662, 0.0], [3.453, 5.354, 39.271]], "species": ["Mo", "Mo", "Mo", "Mo", "Mo", "Mo", "Mo", "Mo", "Mo", "Mo", "Mo", "Mo", "Hf", "Hf", "Hf", "Hf", "Si", "Mo", "Mo", "Mo", "Hf", "Mo", "Hf", "Hf", "Si", "Si", "Si", "Si", "Si", "Si", "Si", "Si", "Hf", "Mo", "Si", "Si", "Si", "Si", "Si", "Si", "Si", "Si", "Si", "Si", "Si", "Si", "Si", "Si", "Si", "Si", "Si", "Si", "Si", "Si", "Si", "Si", "Si", "Si", "Si", "Si", "Si", "Si", "Si", "Si", "Si", "Si", "Si", "Si", "Si", "Si", "Si", "Si", "Si", "Si", "Si", "Si", "Si", "Si", "Si", "Si", "Si", "Si", "Si", "Si", "Si", "Si", "Si", "Si", "Si", "Si", "Si", "Si", "Si", "Si", "Si", "Si", "Si", "Si", "Si", "Si", "Si", "Si", "Si", "Si", "Si", "Si", "Si", "Si", "Si", "Si", "Si", "Si", "Si", "Si", "Si", "Si", "Si", "Si", "Si", "Si", "Si", "Si", "Hf", "Hf", "Si", "Si", "Si", "Si", "Si", "Si", "Si", "Si", "Si", "Si", "Hf", "Hf", "Hf", "Hf", "Mo", "Mo", "Mo", "Mo", "Hf", "Hf", "Hf", "Hf", "Mo", "Mo", "Mo", "Mo", "Mo", "Mo", "Mo", "Mo", "Mo", "Mo", "Mo", "Mo", "Hf", "Hf", "Hf", "Hf", "Mo", "Mo", "Mo", "Mo", "Hf", "Hf", "Hf", "Hf", "Mo", "Mo", "Mo", "Mo", "Mo", "Mo", "Mo", "Mo", "Mo", "Mo", "Mo", "Mo", "Hf", "Hf", "Hf", "Hf", "Mo", "Mo", "Mo", "Mo", "Hf", "Hf", "Hf", "Hf"], "cartesian_positions_angstrom": [[-2.936, 2.125, -15.209], [-5.374, 2.97, -15.197], [-4.894, 0.4, -15.179], [-0.545, 1.277, -15.149], [-7.764, 3.778, -15.129], [-1.018, 3.788, -15.097], [-5.818, 5.457, -15.067], [-6.79, -1.24, -15.06], [-4.383, -2.066, -15.042], [-2.003, 8.751, -15.048], [-1.515, 6.284, -14.993], [-3.881, 7.112, -14.97], [-7.225, 1.275, -13.46], [-2.54, -0.34, -13.462], [-6.268, -3.753, -13.444], [-3.447, 4.578, -13.395], [-4.418, 1.843, -13.122], [-1.717, 2.391, -12.762], [-6.218, 3.9, -12.719], [-5.291, -0.781, -12.564], [-9.216, 3.591, -12.527], [-2.404, 7.408, -12.476], [-8.14, -1.62, -12.393], [-5.401, 6.796, -12.314], [-7.632, -4.114, -11.002], [-1.808, 0.746, -10.954], [-7.369, 2.461, -10.907], [-5.783, -2.587, -10.852], [-4.776, 4.624, -10.746], [-6.814, 0.144, -10.73], [-3.578, -0.907, -10.68], [-2.276, 3.775, -10.6], [-4.392, 1.762, -10.608], [-7.288, 4.933, -10.38], [-1.567, 6.124, -10.356], [-3.777, 7.243, -10.297], [-2.182, 9.101, -10.279], [-5.741, 3.408, -8.521], [-5.741, -3.272, -8.407], [-7.747, -0.097, -8.345], [-3.896, -0.054, -8.322], [-1.959, 3.281, -8.287], [-1.945, 9.874, -8.094], [-3.828, 6.67, -8.061], [-7.689, 4.436, -7.582], [-5.828, 1.133, -7.562], [-1.968, 1.056, -7.482], [-7.697, -2.296, -7.499], [-3.863, 4.408, -7.441], [-3.883, -2.233, -7.424], [-1.869, 7.696, -7.347], [-7.693, -2.221, -5.104], [-1.923, 7.773, -5.104], [-5.77, 1.11, -5.104], [-7.693, 4.442, -5.104], [-1.923, 1.11, -5.104], [-3.846, 4.442, -5.104], [-3.846, -2.221, -5.104], [-5.77, -1.11, -4.318], [-7.693, 2.221, -4.318], [-3.846, 2.221, -4.318], [-5.77, 5.552, -4.318], [-7.693, -4.442, -4.318], [-1.923, 5.552, -4.318], [-1.923, -1.11, -4.318], [-5.77, -1.11, -1.963], [-7.693, 2.221, -1.963], [-3.846, 2.221, -1.963], [-5.77, 5.552, -1.963], [-7.693, -4.442, -1.963], [-1.923, 5.552, -1.963], [-1.923, -1.11, -1.963], [-3.846, 0.0, -1.178], [-5.77, 3.331, -1.178], [-1.923, 3.331, -1.178], [-3.846, 6.662, -1.178], [-5.77, -3.331, -1.178], [-7.693, 0.0, -1.178], [-1.923, 9.993, -1.178], [-3.846, 0.0, 1.178], [-5.77, 3.331, 1.178], [-1.923, 3.331, 1.178], [-3.846, 6.662, 1.178], [-5.77, -3.331, 1.178], [-7.693, 0.0, 1.178], [-1.923, 9.993, 1.178], [-1.923, 1.11, 1.963], [-3.846, 4.442, 1.963], [-7.693, -2.221, 1.963], [-1.923, 7.773, 1.963], [-3.846, -2.221, 1.963], [-5.77, 1.11, 1.963], [-7.693, 4.442, 1.963], [-1.923, 1.11, 4.318], [-3.846, 4.442, 4.318], [-7.693, -2.221, 4.318], [-1.923, 7.773, 4.318], [-3.846, -2.221, 4.318], [-5.77, 1.11, 4.318], [-7.693, 4.442, 4.318], [-7.693, -4.442, 5.104], [-1.923, 5.552, 5.104], [-5.77, -1.11, 5.104], [-7.693, 2.221, 5.104], [-1.923, -1.11, 5.104], [-3.846, 2.221, 5.104], [-5.77, 5.552, 5.104], [-2.032, -0.964, 7.418], [-5.871, 5.44, 7.42], [-7.72, -4.445, 7.445], [-7.758, 2.279, 7.48], [-5.816, -1.168, 7.488], [-3.774, 2.255, 7.496], [-1.841, 5.591, 7.473], [-3.914, 6.701, 7.855], [-7.624, 0.111, 8.306], [-4.024, 0.062, 8.32], [-5.75, 3.184, 8.323], [-1.835, 3.396, 8.382], [-5.808, -3.422, 8.384], [-0.093, 0.06, 8.392], [-3.128, 6.33, 9.938], [-2.191, -1.159, 10.101], [-5.616, 5.35, 10.099], [-7.287, 0.678, 10.648], [-1.017, 3.27, 10.711], [-4.564, -0.059, 10.771], [-5.361, 2.763, 10.78], [-6.293, -4.134, 10.78], [-0.456, 0.843, 10.786], [-1.784, 8.185, 11.025], [-3.462, 4.147, 11.052], [-4.296, -2.347, 11.081], [-1.306, 5.758, 11.132], [-2.854, 1.612, 12.218], [-7.682, 3.352, 12.231], [-6.707, -1.696, 12.294], [-3.814, 6.633, 12.503], [-5.763, 1.104, 12.616], [-0.934, -0.557, 12.804], [-4.827, -3.93, 12.829], [-1.893, 4.292, 12.923], [-4.826, 3.876, 13.459], [-7.67, -4.483, 13.484], [-3.795, -1.112, 13.466], [-8.62, 0.525, 13.506], [-4.324, 1.365, 15.038], [-6.705, 2.189, 15.051], [-6.213, -0.29, 15.058], [-9.108, 3.024, 15.098], [-1.905, 0.529, 15.099], [-5.74, -2.794, 15.11], [-7.195, 4.686, 15.111], [-5.27, 6.362, 15.155], [-3.34, 8.029, 15.159], [-2.395, 3.008, 15.144], [-8.131, -1.975, 15.153], [-2.863, 5.517, 15.19], [-8.614, 0.536, 16.824], [-4.798, 3.85, 16.816], [-7.664, -4.471, 16.817], [-3.83, -1.119, 16.81], [-2.858, 1.646, 17.364], [-6.706, -1.696, 17.386], [-3.825, 6.636, 17.421], [-7.672, 3.308, 17.374], [-1.899, 4.414, 17.968], [-5.746, 1.087, 17.924], [-0.936, -0.577, 17.949], [-4.789, -3.91, 17.96], [-1.418, 1.916, 19.634], [-5.267, -1.416, 19.631], [-2.38, 6.912, 19.643], [-6.228, 3.585, 19.636], [-3.823, 2.746, 19.627], [-7.664, -0.585, 19.633], [-2.866, -2.247, 19.643], [-6.706, -5.574, 19.646], [-3.342, 0.258, 19.616], [-7.188, -3.086, 19.654], [-4.311, 5.242, 19.655], [-8.145, 1.925, 19.626], [-1.905, 4.4, 21.337], [-5.734, 1.09, 21.313], [-0.941, -0.569, 21.321], [-4.787, -3.914, 21.367], [-3.824, -1.146, 21.869], [-7.662, -4.471, 21.914], [-4.791, 3.858, 21.902], [-8.634, 0.533, 21.844], [-2.852, 1.644, 22.462], [-6.709, -1.714, 22.465], [-3.842, 6.618, 22.467], [-7.661, 3.336, 22.482]]}, "structure_relaxed_in_r2scan": {"lattice_angstrom": [[-1.923, 9.993, 0.0], [-7.693, -6.662, 0.0], [3.415, 5.386, 39.36]], "species": ["Mo", "Mo", "Mo", "Mo", "Mo", "Mo", "Mo", "Mo", "Mo", "Mo", "Mo", "Mo", "Hf", "Hf", "Hf", "Hf", "Si", "Mo", "Mo", "Mo", "Hf", "Mo", "Hf", "Hf", "Si", "Si", "Si", "Si", "Si", "Si", "Si", "Si", "Hf", "Mo", "Si", "Si", "Si", "Si", "Si", "Si", "Si", "Si", "Si", "Si", "Si", "Si", "Si", "Si", "Si", "Si", "Si", "Si", "Si", "Si", "Si", "Si", "Si", "Si", "Si", "Si", "Si", "Si", "Si", "Si", "Si", "Si", "Si", "Si", "Si", "Si", "Si", "Si", "Si", "Si", "Si", "Si", "Si", "Si", "Si", "Si", "Si", "Si", "Si", "Si", "Si", "Si", "Si", "Si", "Si", "Si", "Si", "Si", "Si", "Si", "Si", "Si", "Si", "Si", "Si", "Si", "Si", "Si", "Si", "Si", "Si", "Si", "Si", "Si", "Si", "Si", "Si", "Si", "Si", "Si", "Si", "Si", "Si", "Si", "Si", "Si", "Si", "Si", "Hf", "Hf", "Si", "Si", "Si", "Si", "Si", "Si", "Si", "Si", "Si", "Si", "Hf", "Hf", "Hf", "Hf", "Mo", "Mo", "Mo", "Mo", "Hf", "Hf", "Hf", "Hf", "Mo", "Mo", "Mo", "Mo", "Mo", "Mo", "Mo", "Mo", "Mo", "Mo", "Mo", "Mo", "Hf", "Hf", "Hf", "Hf", "Mo", "Mo", "Mo", "Mo", "Hf", "Hf", "Hf", "Hf", "Mo", "Mo", "Mo", "Mo", "Mo", "Mo", "Mo", "Mo", "Mo", "Mo", "Mo", "Mo", "Hf", "Hf", "Hf", "Hf", "Mo", "Mo", "Mo", "Mo", "Hf", "Hf", "Hf", "Hf"], "cartesian_positions_angstrom": [[-2.889, 2.097, -15.225], [-5.33, 2.954, -15.234], [-4.847, 0.356, -15.191], [-0.522, 1.259, -15.152], [-7.722, 3.751, -15.138], [-0.982, 3.768, -15.107], [-5.781, 5.435, -15.066], [-6.742, -1.261, -15.067], [-4.336, -2.099, -15.042], [-1.961, 8.735, -15.046], [-1.468, 6.269, -14.993], [-3.821, 7.077, -14.941], [-7.152, 1.266, -13.478], [-2.506, -0.376, -13.44], [-6.245, -3.776, -13.466], [-3.422, 4.544, -13.363], [-4.381, 1.822, -13.161], [-1.694, 2.382, -12.775], [-6.2, 3.856, -12.747], [-5.258, -0.835, -12.565], [-9.208, 3.599, -12.551], [-2.287, 7.428, -12.404], [-8.113, -1.667, -12.4], [-5.38, 6.76, -12.309], [-7.621, -4.124, -10.992], [-1.85, 0.78, -10.93], [-7.384, 2.471, -10.964], [-5.78, -2.645, -10.881], [-4.796, 4.534, -10.772], [-6.86, 0.142, -10.822], [-3.557, -0.927, -10.661], [-2.297, 3.772, -10.614], [-4.471, 1.715, -10.621], [-7.35, 4.904, -10.31], [-1.501, 6.072, -10.278], [-3.766, 7.31, -10.31], [-2.243, 9.152, -10.274], [-5.731, 3.397, -8.554], [-5.776, -3.247, -8.397], [-7.822, -0.04, -8.308], [-3.903, -0.053, -8.338], [-1.964, 3.3, -8.296], [-1.956, 9.904, -8.1], [-3.843, 6.677, -8.086], [-7.705, 4.462, -7.582], [-5.853, 1.133, -7.572], [-1.985, 1.08, -7.491], [-7.721, -2.254, -7.493], [-3.872, 4.412, -7.45], [-3.899, -2.229, -7.428], [-1.925, 7.735, -7.329], [-7.693, -2.221, -5.104], [-1.923, 7.773, -5.104], [-5.77, 1.11, -5.104], [-7.693, 4.442, -5.104], [-1.923, 1.11, -5.104], [-3.846, 4.442, -5.104], [-3.846, -2.221, -5.104], [-5.77, -1.11, -4.318], [-7.693, 2.221, -4.318], [-3.846, 2.221, -4.318], [-5.77, 5.552, -4.318], [-7.693, -4.442, -4.318], [-1.923, 5.552, -4.318], [-1.923, -1.11, -4.318], [-5.77, -1.11, -1.963], [-7.693, 2.221, -1.963], [-3.846, 2.221, -1.963], [-5.77, 5.552, -1.963], [-7.693, -4.442, -1.963], [-1.923, 5.552, -1.963], [-1.923, -1.11, -1.963], [-3.846, 0.0, -1.178], [-5.77, 3.331, -1.178], [-1.923, 3.331, -1.178], [-3.846, 6.662, -1.178], [-5.77, -3.331, -1.178], [-7.693, 0.0, -1.178], [-1.923, 9.993, -1.178], [-3.846, 0.0, 1.178], [-5.77, 3.331, 1.178], [-1.923, 3.331, 1.178], [-3.846, 6.662, 1.178], [-5.77, -3.331, 1.178], [-7.693, 0.0, 1.178], [-1.923, 9.993, 1.178], [-1.923, 1.11, 1.963], [-3.846, 4.442, 1.963], [-7.693, -2.221, 1.963], [-1.923, 7.773, 1.963], [-3.846, -2.221, 1.963], [-5.77, 1.11, 1.963], [-7.693, 4.442, 1.963], [-1.923, 1.11, 4.318], [-3.846, 4.442, 4.318], [-7.693, -2.221, 4.318], [-1.923, 7.773, 4.318], [-3.846, -2.221, 4.318], [-5.77, 1.11, 4.318], [-7.693, 4.442, 4.318], [-7.693, -4.442, 5.104], [-1.923, 5.552, 5.104], [-5.77, -1.11, 5.104], [-7.693, 2.221, 5.104], [-1.923, -1.11, 5.104], [-3.846, 2.221, 5.104], [-5.77, 5.552, 5.104], [-2.053, -0.967, 7.416], [-5.893, 5.414, 7.414], [-7.709, -4.469, 7.451], [-7.761, 2.266, 7.477], [-5.813, -1.181, 7.482], [-3.77, 2.257, 7.493], [-1.857, 5.591, 7.469], [-3.954, 6.698, 7.852], [-7.621, 0.096, 8.296], [-4.034, 0.072, 8.321], [-5.752, 3.163, 8.331], [-1.826, 3.393, 8.387], [-5.799, -3.422, 8.423], [-0.092, 0.029, 8.43], [-3.109, 6.331, 9.916], [-2.182, -1.171, 10.092], [-5.591, 5.382, 10.085], [-7.271, 0.702, 10.627], [-0.98, 3.241, 10.688], [-4.559, -0.05, 10.736], [-5.304, 2.758, 10.742], [-6.31, -4.147, 10.76], [-0.447, 0.853, 10.768], [-1.751, 8.223, 10.976], [-3.453, 4.156, 11.021], [-4.35, -2.336, 11.005], [-1.269, 5.78, 11.056], [-2.849, 1.621, 12.226], [-7.662, 3.365, 12.244], [-6.712, -1.7, 12.314], [-3.832, 6.643, 12.484], [-5.758, 1.116, 12.597], [-0.92, -0.556, 12.784], [-4.834, -3.905, 12.803], [-1.879, 4.309, 12.87], [-4.823, 3.885, 13.425], [-7.674, -4.478, 13.491], [-3.798, -1.101, 13.44], [-8.614, 0.532, 13.476], [-4.329, 1.37, 15.042], [-6.7, 2.193, 15.053], [-6.214, -0.289, 15.06], [-9.108, 3.02, 15.114], [-1.907, 0.524, 15.101], [-5.741, -2.792, 15.125], [-7.194, 4.693, 15.109], [-5.275, 6.358, 15.138], [-3.348, 8.031, 15.141], [-2.401, 3.008, 15.138], [-8.142, -1.968, 15.148], [-2.861, 5.51, 15.169], [-8.62, 0.528, 16.815], [-4.799, 3.849, 16.823], [-7.67, -4.476, 16.835], [-3.832, -1.129, 16.812], [-2.862, 1.64, 17.398], [-6.709, -1.698, 17.412], [-3.825, 6.634, 17.435], [-7.673, 3.304, 17.405], [-1.902, 4.412, 17.982], [-5.74, 1.088, 17.936], [-0.94, -0.576, 17.966], [-4.786, -3.911, 17.982], [-1.413, 1.914, 19.678], [-5.264, -1.417, 19.678], [-2.381, 6.91, 19.672], [-6.23, 3.581, 19.687], [-3.827, 2.746, 19.673], [-7.66, -0.586, 19.667], [-2.866, -2.246, 19.684], [-6.702, -5.574, 19.693], [-3.34, 0.259, 19.666], [-7.188, -3.087, 19.705], [-4.306, 5.24, 19.699], [-8.143, 1.922, 19.663], [-1.898, 4.395, 21.397], [-5.734, 1.087, 21.374], [-0.936, -0.572, 21.375], [-4.785, -3.919, 21.436], [-3.816, -1.141, 21.934], [-7.654, -4.468, 21.984], [-4.785, 3.867, 21.965], [-8.627, 0.537, 21.9], [-2.85, 1.649, 22.533], [-6.7, -1.715, 22.558], [-3.823, 6.627, 22.542], [-7.657, 3.338, 22.569]]}}, {"contact_face": "(111)", "contact_strains_percent": [-4.7, -4.7], "area_angstrom2": 89.7, "formula": "Hf34Mo52Si107", "electron_barrier_eV": 0.41, "hole_barrier_eV": 0.71, "interface_energy_J_per_m2": 0.15, "rough_electron_barriers_at_the_semiconductors_upper_and_lower_faces_from_the_field_in_its_middle_eV": [0.49, 0.32], "depth_of_the_deepest_atom_whose_bonding_differs_from_the_bulks_angstrom": 4.0, "k_mesh": [4, 4, 1], "largest_force_eV_per_angstrom": 0.109, "relaxation_settled": true, "thickest_mixed_layer_angstrom": 0.9, "contact_atoms": 86, "contact_atoms_over_3.6_angstrom_from_the_semiconductors": 60, "structure_from_the_learned_potential": {"lattice_angstrom": [[-1.923, 9.993, 0.0], [-7.693, -6.662, 0.0], [0.614, -0.844, 39.002]], "species": ["Mo", "Mo", "Mo", "Mo", "Mo", "Mo", "Mo", "Mo", "Mo", "Mo", "Mo", "Mo", "Hf", "Hf", "Hf", "Hf", "Mo", "Mo", "Mo", "Mo", "Hf", "Hf", "Hf", "Hf", "Si", "Si", "Si", "Si", "Si", "Si", "Si", "Si", "Si", "Si", "Si", "Hf", "Si", "Si", "Si", "Si", "Si", "Si", "Si", "Si", "Si", "Si", "Si", "Si", "Si", "Si", "Si", "Si", "Si", "Si", "Si", "Si", "Si", "Si", "Si", "Si", "Si", "Si", "Si", "Si", "Si", "Si", "Si", "Si", "Si", "Si", "Si", "Si", "Si", "Si", "Si", "Si", "Si", "Si", "Si", "Si", "Si", "Si", "Si", "Si", "Si", "Si", "Si", "Si", "Si", "Si", "Si", "Si", "Si", "Si", "Si", "Si", "Si", "Si", "Si", "Si", "Si", "Si", "Si", "Si", "Si", "Si", "Si", "Si", "Si", "Si", "Si", "Si", "Si", "Si", "Si", "Si", "Si", "Si", "Si", "Si", "Si", "Hf", "Si", "Si", "Si", "Si", "Si", "Si", "Si", "Si", "Si", "Si", "Si", "Hf", "Hf", "Hf", "Hf", "Mo", "Mo", "Mo", "Mo", "Hf", "Hf", "Hf", "Hf", "Mo", "Mo", "Mo", "Mo", "Mo", "Mo", "Mo", "Mo", "Mo", "Mo", "Mo", "Mo", "Hf", "Hf", "Hf", "Hf", "Mo", "Mo", "Mo", "Mo", "Hf", "Hf", "Hf", "Hf", "Mo", "Mo", "Mo", "Mo", "Mo", "Mo", "Mo", "Mo", "Mo", "Mo", "Mo", "Mo", "Hf", "Hf", "Hf", "Hf", "Mo", "Mo", "Mo", "Mo", "Hf", "Hf", "Hf", "Hf"], "cartesian_positions_angstrom": [[-0.888, 2.278, -15.18], [-1.363, 4.79, -15.175], [-3.298, 3.135, -15.155], [-0.421, -0.228, -15.127], [-7.117, -0.212, -15.126], [-6.159, -5.208, -15.12], [-1.855, 7.292, -15.109], [-5.218, 1.459, -15.098], [-5.691, 3.977, -15.091], [-4.728, -1.053, -15.039], [-4.24, -3.525, -15.028], [-2.351, -1.877, -15.024], [-2.849, 0.634, -13.467], [-7.604, 2.295, -13.469], [-6.641, -2.729, -13.464], [-3.768, 5.639, -13.41], [-7.607, -5.593, -12.892], [-8.503, -0.444, -12.881], [-4.78, 2.922, -12.828], [-3.807, -2.114, -12.59], [-1.849, 3.401, -12.515], [-2.808, 8.396, -12.213], [-5.72, 0.089, -12.219], [-6.645, 5.06, -12.197], [-7.139, -4.127, -11.048], [-2.308, 5.873, -11.01], [-3.753, 1.732, -10.996], [-1.46, 0.898, -10.992], [-7.636, -1.708, -10.962], [-4.603, 6.616, -10.786], [-6.225, 2.648, -10.765], [-8.072, 0.874, -10.701], [-8.627, 3.336, -10.704], [-5.398, -2.532, -10.672], [-3.331, -0.582, -10.652], [-3.983, 4.146, -10.098], [-1.452, 3.084, -9.978], [-3.939, 6.703, -8.385], [-7.762, 0.09, -8.38], [-9.516, 3.381, -8.371], [-5.731, -3.212, -8.33], [-3.775, -0.082, -8.319], [-5.867, 3.223, -8.3], [-1.965, 3.356, -7.828], [-1.967, 7.814, -7.516], [-5.756, 1.03, -7.501], [-7.669, 4.517, -7.49], [-7.669, -2.113, -7.469], [-1.88, 1.044, -7.454], [-3.849, -2.221, -7.406], [-3.992, 4.489, -7.428], [-7.693, -2.221, -5.104], [-1.923, 7.773, -5.104], [-5.77, 1.11, -5.104], [-7.693, 4.442, -5.104], [-1.923, 1.11, -5.104], [-3.846, 4.442, -5.104], [-3.846, -2.221, -5.104], [-5.77, -1.11, -4.318], [-7.693, 2.221, -4.318], [-3.846, 2.221, -4.318], [-5.77, 5.552, -4.318], [-7.693, -4.442, -4.318], [-1.923, 5.552, -4.318], [-1.923, -1.11, -4.318], [-5.77, -1.11, -1.963], [-7.693, 2.221, -1.963], [-3.846, 2.221, -1.963], [-5.77, 5.552, -1.963], [-7.693, -4.442, -1.963], [-1.923, 5.552, -1.963], [-1.923, -1.11, -1.963], [-3.846, 0.0, -1.178], [-5.77, 3.331, -1.178], [-1.923, 3.331, -1.178], [-3.846, 6.662, -1.178], [-5.77, -3.331, -1.178], [-7.693, 0.0, -1.178], [-1.923, 9.993, -1.178], [-3.846, 0.0, 1.178], [-5.77, 3.331, 1.178], [-1.923, 3.331, 1.178], [-3.846, 6.662, 1.178], [-5.77, -3.331, 1.178], [-7.693, 0.0, 1.178], [-1.923, 9.993, 1.178], [-1.923, 1.11, 1.963], [-3.846, 4.442, 1.963], [-7.693, -2.221, 1.963], [-1.923, 7.773, 1.963], [-3.846, -2.221, 1.963], [-5.77, 1.11, 1.963], [-7.693, 4.442, 1.963], [-1.923, 1.11, 4.318], [-3.846, 4.442, 4.318], [-7.693, -2.221, 4.318], [-1.923, 7.773, 4.318], [-3.846, -2.221, 4.318], [-5.77, 1.11, 4.318], [-7.693, 4.442, 4.318], [-7.693, -4.442, 5.104], [-1.923, 5.552, 5.104], [-5.77, -1.11, 5.104], [-7.693, 2.221, 5.104], [-1.923, -1.11, 5.104], [-3.846, 2.221, 5.104], [-5.77, 5.552, 5.104], [-5.814, 5.579, 7.412], [-3.802, 2.262, 7.407], [-1.962, 5.507, 7.452], [-1.973, -1.021, 7.475], [-7.642, -4.469, 7.503], [-7.672, 2.191, 7.507], [-5.824, -1.163, 7.485], [-3.822, 6.75, 8.197], [-3.966, 0.085, 8.239], [-5.696, 3.306, 8.269], [-7.773, -0.065, 8.323], [-9.601, 3.288, 8.34], [-1.878, 3.296, 8.37], [-5.809, -3.321, 8.495], [-5.65, 5.689, 9.992], [-4.57, 0.518, 10.514], [-8.882, -0.124, 10.562], [-9.397, 2.287, 10.582], [-0.754, 3.893, 10.601], [-6.466, -0.972, 10.636], [-3.539, 7.259, 10.606], [-2.56, 2.283, 10.615], [-0.324, 1.449, 10.673], [-5.159, 3.213, 10.649], [-4.156, -1.834, 10.717], [-7.457, 3.972, 10.778], [-6.096, -3.526, 11.851], [-3.135, 4.776, 11.998], [-6.998, 1.458, 12.03], [-2.178, -0.241, 12.034], [-4.111, 1.959, 12.504], [-7.961, -1.3, 12.571], [-5.047, 6.956, 12.584], [-8.977, 3.654, 12.654], [-6.043, 4.237, 13.181], [-1.242, 2.57, 13.195], [-5.068, -0.796, 13.206], [-2.18, 7.54, 13.248], [-5.55, 1.722, 14.827], [-3.64, 3.384, 14.823], [-7.0, -2.444, 14.841], [-3.159, 0.886, 14.837], [-4.604, -3.283, 14.841], [-2.677, -1.621, 14.849], [-7.47, 0.057, 14.856], [-1.715, 5.046, 14.851], [-4.113, 5.868, 14.853], [-6.522, -4.929, 14.863], [-7.951, 2.552, 14.879], [-0.764, 0.056, 14.887], [-6.038, 4.222, 16.55], [-2.195, 7.547, 16.56], [-5.074, -0.779, 16.544], [-1.24, 2.562, 16.548], [-2.19, -0.222, 17.119], [-6.042, -3.555, 17.117], [-3.158, 4.777, 17.118], [-7.0, 1.444, 17.115], [-4.117, 2.002, 17.676], [-7.963, -1.333, 17.682], [-5.081, 6.996, 17.688], [-8.925, 3.67, 17.693], [-1.719, 1.163, 19.365], [-5.556, -2.166, 19.371], [-2.68, 6.168, 19.383], [-6.521, 2.83, 19.365], [-3.16, 8.657, 19.382], [-6.996, 5.33, 19.378], [-2.199, 3.669, 19.365], [-6.04, 0.334, 19.36], [-3.639, -0.504, 19.373], [-7.48, -3.829, 19.364], [-4.601, 4.501, 19.381], [-8.444, 1.165, 19.369], [-4.124, 2.002, 21.058], [-7.964, -1.325, 21.052], [-5.081, 6.998, 21.09], [-8.924, 3.663, 21.052], [-2.191, 7.558, 21.64], [-6.039, 4.213, 21.64], [-1.236, 2.556, 21.586], [-5.087, -0.777, 21.631], [-2.214, -0.234, 22.197], [-6.021, -3.553, 22.193], [-3.168, 4.799, 22.206], [-6.999, 1.446, 22.196]]}, "structure_relaxed_in_r2scan": {"lattice_angstrom": [[-1.923, 9.993, 0.0], [-7.693, -6.662, 0.0], [0.615, -0.841, 39.141]], "species": ["Mo", "Mo", "Mo", "Mo", "Mo", "Mo", "Mo", "Mo", "Mo", "Mo", "Mo", "Mo", "Hf", "Hf", "Hf", "Hf", "Mo", "Mo", "Mo", "Mo", "Hf", "Hf", "Hf", "Hf", "Si", "Si", "Si", "Si", "Si", "Si", "Si", "Si", "Si", "Si", "Si", "Hf", "Si", "Si", "Si", "Si", "Si", "Si", "Si", "Si", "Si", "Si", "Si", "Si", "Si", "Si", "Si", "Si", "Si", "Si", "Si", "Si", "Si", "Si", "Si", "Si", "Si", "Si", "Si", "Si", "Si", "Si", "Si", "Si", "Si", "Si", "Si", "Si", "Si", "Si", "Si", "Si", "Si", "Si", "Si", "Si", "Si", "Si", "Si", "Si", "Si", "Si", "Si", "Si", "Si", "Si", "Si", "Si", "Si", "Si", "Si", "Si", "Si", "Si", "Si", "Si", "Si", "Si", "Si", "Si", "Si", "Si", "Si", "Si", "Si", "Si", "Si", "Si", "Si", "Si", "Si", "Si", "Si", "Si", "Si", "Si", "Si", "Hf", "Si", "Si", "Si", "Si", "Si", "Si", "Si", "Si", "Si", "Si", "Si", "Hf", "Hf", "Hf", "Hf", "Mo", "Mo", "Mo", "Mo", "Hf", "Hf", "Hf", "Hf", "Mo", "Mo", "Mo", "Mo", "Mo", "Mo", "Mo", "Mo", "Mo", "Mo", "Mo", "Mo", "Hf", "Hf", "Hf", "Hf", "Mo", "Mo", "Mo", "Mo", "Hf", "Hf", "Hf", "Hf", "Mo", "Mo", "Mo", "Mo", "Mo", "Mo", "Mo", "Mo", "Mo", "Mo", "Mo", "Mo", "Hf", "Hf", "Hf", "Hf", "Mo", "Mo", "Mo", "Mo", "Hf", "Hf", "Hf", "Hf"], "cartesian_positions_angstrom": [[-0.881, 2.288, -15.188], [-1.369, 4.804, -15.172], [-3.302, 3.134, -15.165], [-0.418, -0.222, -15.155], [-7.133, -0.204, -15.151], [-6.165, -5.189, -15.146], [-1.874, 7.281, -15.143], [-5.209, 1.457, -15.14], [-5.69, 3.974, -15.122], [-4.719, -1.043, -15.069], [-4.245, -3.517, -15.052], [-2.352, -1.883, -15.055], [-2.836, 0.636, -13.468], [-7.611, 2.31, -13.502], [-6.636, -2.704, -13.456], [-3.784, 5.638, -13.393], [-7.596, -5.577, -12.858], [-8.502, -0.419, -12.854], [-4.8, 2.915, -12.813], [-3.82, -2.107, -12.559], [-1.867, 3.408, -12.536], [-2.786, 8.392, -12.255], [-5.716, 0.13, -12.288], [-6.656, 5.052, -12.237], [-7.156, -4.087, -11.018], [-2.298, 5.829, -10.979], [-3.716, 1.753, -10.981], [-1.457, 0.874, -10.961], [-7.62, -1.691, -10.934], [-4.617, 6.599, -10.765], [-6.246, 2.664, -10.744], [-8.019, 0.91, -10.682], [-8.617, 3.296, -10.695], [-5.419, -2.512, -10.645], [-3.317, -0.566, -10.63], [-3.994, 4.168, -10.07], [-1.503, 3.055, -9.982], [-3.926, 6.717, -8.406], [-7.772, 0.062, -8.394], [-9.536, 3.391, -8.383], [-5.726, -3.223, -8.34], [-3.788, -0.081, -8.316], [-5.873, 3.207, -8.305], [-1.985, 3.362, -7.825], [-1.963, 7.815, -7.516], [-5.773, 1.018, -7.502], [-7.672, 4.508, -7.495], [-7.668, -2.13, -7.469], [-1.893, 1.048, -7.451], [-3.841, -2.231, -7.4], [-3.998, 4.509, -7.415], [-7.693, -2.221, -5.104], [-1.923, 7.773, -5.104], [-5.77, 1.11, -5.104], [-7.693, 4.442, -5.104], [-1.923, 1.11, -5.104], [-3.846, 4.442, -5.104], [-3.846, -2.221, -5.104], [-5.77, -1.11, -4.318], [-7.693, 2.221, -4.318], [-3.846, 2.221, -4.318], [-5.77, 5.552, -4.318], [-7.693, -4.442, -4.318], [-1.923, 5.552, -4.318], [-1.923, -1.11, -4.318], [-5.77, -1.11, -1.963], [-7.693, 2.221, -1.963], [-3.846, 2.221, -1.963], [-5.77, 5.552, -1.963], [-7.693, -4.442, -1.963], [-1.923, 5.552, -1.963], [-1.923, -1.11, -1.963], [-3.846, 0.0, -1.178], [-5.77, 3.331, -1.178], [-1.923, 3.331, -1.178], [-3.846, 6.662, -1.178], [-5.77, -3.331, -1.178], [-7.693, 0.0, -1.178], [-1.923, 9.993, -1.178], [-3.846, 0.0, 1.178], [-5.77, 3.331, 1.178], [-1.923, 3.331, 1.178], [-3.846, 6.662, 1.178], [-5.77, -3.331, 1.178], [-7.693, 0.0, 1.178], [-1.923, 9.993, 1.178], [-1.923, 1.11, 1.963], [-3.846, 4.442, 1.963], [-7.693, -2.221, 1.963], [-1.923, 7.773, 1.963], [-3.846, -2.221, 1.963], [-5.77, 1.11, 1.963], [-7.693, 4.442, 1.963], [-1.923, 1.11, 4.318], [-3.846, 4.442, 4.318], [-7.693, -2.221, 4.318], [-1.923, 7.773, 4.318], [-3.846, -2.221, 4.318], [-5.77, 1.11, 4.318], [-7.693, 4.442, 4.318], [-7.693, -4.442, 5.104], [-1.923, 5.552, 5.104], [-5.77, -1.11, 5.104], [-7.693, 2.221, 5.104], [-1.923, -1.11, 5.104], [-3.846, 2.221, 5.104], [-5.77, 5.552, 5.104], [-5.824, 5.574, 7.406], [-3.8, 2.27, 7.399], [-1.961, 5.526, 7.45], [-1.958, -1.009, 7.473], [-7.631, -4.446, 7.488], [-7.675, 2.184, 7.503], [-5.821, -1.163, 7.469], [-3.835, 6.76, 8.194], [-3.96, 0.088, 8.228], [-5.704, 3.294, 8.266], [-7.748, -0.075, 8.338], [-9.589, 3.325, 8.338], [-1.877, 3.311, 8.364], [-5.808, -3.304, 8.519], [-5.646, 5.679, 9.974], [-4.59, 0.515, 10.48], [-8.891, -0.109, 10.57], [-9.406, 2.254, 10.552], [-0.748, 3.883, 10.563], [-6.46, -0.932, 10.604], [-3.523, 7.258, 10.584], [-2.551, 2.232, 10.569], [-0.34, 1.435, 10.62], [-5.132, 3.216, 10.614], [-4.144, -1.816, 10.672], [-7.446, 3.951, 10.727], [-6.101, -3.521, 11.789], [-3.134, 4.792, 12.019], [-7.01, 1.455, 12.056], [-2.164, -0.274, 12.068], [-4.1, 1.956, 12.474], [-7.954, -1.316, 12.549], [-5.055, 6.944, 12.542], [-8.98, 3.664, 12.609], [-6.04, 4.24, 13.13], [-1.243, 2.567, 13.144], [-5.072, -0.802, 13.186], [-2.181, 7.533, 13.242], [-5.553, 1.72, 14.836], [-3.644, 3.379, 14.821], [-7.007, -2.452, 14.855], [-3.169, 0.884, 14.84], [-4.606, -3.283, 14.836], [-2.68, -1.617, 14.862], [-7.471, 0.05, 14.874], [-1.713, 5.042, 14.861], [-4.13, 5.874, 14.847], [-6.523, -4.938, 14.854], [-7.945, 2.562, 14.882], [-0.751, 0.061, 14.883], [-6.036, 4.224, 16.553], [-2.197, 7.552, 16.578], [-5.081, -0.78, 16.557], [-1.239, 2.557, 16.554], [-2.194, -0.226, 17.153], [-6.043, -3.558, 17.152], [-3.161, 4.773, 17.148], [-7.004, 1.44, 17.165], [-4.118, 1.998, 17.692], [-7.969, -1.341, 17.717], [-5.086, 6.989, 17.721], [-8.925, 3.663, 17.721], [-1.719, 1.163, 19.415], [-5.56, -2.16, 19.432], [-2.683, 6.164, 19.432], [-6.518, 2.833, 19.42], [-3.163, 8.658, 19.432], [-6.998, 5.334, 19.427], [-2.199, 3.666, 19.423], [-6.037, 0.336, 19.423], [-3.639, -0.502, 19.43], [-7.482, -3.828, 19.42], [-4.601, 4.5, 19.427], [-8.445, 1.166, 19.428], [-4.117, 2.007, 21.131], [-7.966, -1.328, 21.133], [-5.08, 6.999, 21.177], [-8.923, 3.672, 21.128], [-2.189, 7.553, 21.7], [-6.043, 4.223, 21.711], [-1.232, 2.556, 21.672], [-5.082, -0.764, 21.709], [-2.202, -0.234, 22.301], [-6.026, -3.547, 22.3], [-3.173, 4.785, 22.309], [-7.0, 1.448, 22.28]]}}], "notes_on_the_results": {"notes": ["at electron barriers under 0.11 eV the Fermi level is inside r²SCAN's own conduction band, whose electrons may hold the barrier up", "in 1 of its 2 cells the two crystals have mixed, so the interface isn't abrupt: the barrier there is that of the mixed layer found, and not of the contact's own crystal and face, and the interface energy includes the heat of that reaction, as far as this thin cell and short search let it go", "the search could add or remove atoms at the chemical potentials given, as if from a reservoir, and the interface energy includes what that gained; had the two crystals been their only source, with pure elements left over, the same cells would give 0.31 J/m², or less if those elements reacted in turn"]}, "run_times": ["structure search with the learned potential PET-MAD, 2 runs (193 to 194 atoms): 868 to 1,420 s each on 16 vCPUs (AMD EPYC).", "r²SCAN relaxation in our DFT code, 2 runs (193 to 194 atoms): 186 to 857 s each on 16 vCPUs (AMD EPYC, Intel Xeon).", "r²SCAN single point in our DFT code (194 atoms): 750 s on 60 vCPUs (AMD EPYC).", "r²SCAN single point in our DFT code (193 atoms): 174 s on 60 vCPUs (AMD EPYC)."]}